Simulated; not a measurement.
{"formula": "C12H12Br4CuN2", "space_group": "P-1", "property": "effective masses", "method": {"name": "r²SCAN+rVV10 without spin–orbit coupling or phonons, as the bare bands' conductivity masses, averaged over each edge's carriers at 300 K", "program": "The DFT code and BoltzTraP2 26.3.1"}, "notes": ["A carrier's mass is the harmonic mean over directions.", "The distance to the next band is the least at one k-point, among the states within 0.1 eV of the edge.", "A density-of-states mass is that of one band with both spins which would hold as many carriers.", "The moments are held in their order, which a real crystal may have lost at 300 K. Another order, even of nearly the same energy, can halve or double a heavy mass.", "Values are capped at 50 mₑ. A heavier mass is only rough, and the interpolation's noise can make it far too light.", "Coordinates of k are in the reciprocal axes of the conventional cell.", "The remaining notes are on the crystal's structure and ground state.", "r²SCAN binds monovalent Cu in halides too weakly against divalent Cu and the metal, by 0.3 to 0.5 eV for each Cu atom in our tests against measurement. So it makes the real CuCl, CuBr and CuI unstable, and halides with less Cu too stable.", "Without a U, the gap in r²SCAN+rVV10 of a compound with moments on an open d shell can be several times too narrow.", "r²SCAN+rVV10 can choose the wrong magnetic order, or give one to a crystal that really has none."], "caution": "Some of these results are doubtful; see the notes after them.", "values": {"electron_mass_mₑ": 28, "electron_masses_by_direction_mₑ": {"at 3° from a": 15, "at 7° from the normal to the ab plane": 34, "at 9° from the normal to the ac plane": "over 50"}, "electron_density_of_states_mass_mₑ": 7.8, "effective_density_of_conduction_states_at_300_K_per_cm3": 5.5e+20, "conduction_bottom_at": "zone-boundary point k = (0, 0.5, 0)", "distance_to_the_next_conduction_band_of_its_spin_eV": 1.42, "distance_to_the_conduction_bottom_of_the_other_spin_eV": 1.39, "hole_mass_mₑ": 25, "hole_masses_by_direction_mₑ": {"at 3° from a": 17, "at 10° from c": 24, "at 10° from the normal to the ac plane": "over 50"}, "hole_density_of_states_mass_mₑ": 7.3, "effective_density_of_valence_states_at_300_K_per_cm3": 5e+20, "valence_top_at": "zone-boundary point k = (0.5, 0, −0.5)", "distance_to_the_next_valence_band_of_its_spin_eV": 0.68, "distance_to_the_valence_top_of_the_other_spin_eV": 0.64}, "structure": {"cell": {"a": 6.305, "b": 7.347, "c": 9.439, "alpha": 104.86, "beta": 88.97, "gamma": 115.8}, "sites": [["N", "2i", 0.1148, 0.1428, 0.8448], ["H", "2i", 0.0821, 0.7241, 0.5654], ["H", "2i", 0.2788, 0.9673, 0.5357], ["H", "2i", 0.2799, 0.7348, 0.4279], ["H", "2i", 0.3109, 0.4452, 0.5531], ["H", "2i", 0.3916, 0.5102, 0.2506], ["H", "2i", 0.4654, 0.2842, 0.9328], ["Cu", "1a", 0, 0, 0], ["C", "2i", 0.0171, 0.2232, 0.6305], ["C", "2i", 0.0412, 0.8803, 0.2593], ["C", "2i", 0.1646, 0.8019, 0.4812], ["C", "2i", 0.2565, 0.3579, 0.6349], ["C", "2i", 0.3448, 0.2721, 0.8464], ["C", "2i", 0.4218, 0.3833, 0.7427], ["Br", "2i", 0.0712, 0.7062, 0.8628], ["Br", "2i", 0.361, 0.0614, 0.2457]], "relaxed_in": "r²SCAN+rVV10", "starting_structure": "a measured one from the Crystallography Open Database"}, "ground_state": {"method": "r²SCAN+rVV10", "program": "dft", "energy_above_hull_meV_per_atom": 237, "magnetic_order": "ferromagnetic", "kind_of_order_is_decided_in_this_method": false}, "notes_on_the_results": {"notes": ["Electrons, whose edge lies at the zone-boundary point k = (0, 0.5, 0): 14.9 mₑ at 3° from a, 34.0 at 7° from the normal to the ab plane and 100 at 9° from the normal to the ac plane, with a harmonic mean of 28.2. Their density-of-states mass, that of one band with both spins which would hold as many carriers as all their valleys do, is 7.82 mₑ. At the edge's own wavevector, the next band of its spin lies 1.43 eV higher. Among the states within 0.1 eV of the edge, that vertical distance falls to about 1.42 eV. The other spin's edge lies about 1.39 eV higher.", "Holes, whose edge lies at the zone-boundary point k = (0.5, 0, −0.5): 16.7 mₑ at 3° from a, 23.8 at 10° from c and 59 at 10° from the normal to the ac plane, with a harmonic mean of 25.2. Their density-of-states mass, that of one band with both spins which would hold as many carriers as all their valleys do, is 7.34 mₑ. At the edge's own wavevector, the next band of its spin lies 0.85 eV lower. Among the states within 0.1 eV of the edge, that vertical distance falls to about 0.68 eV. The other spin's edge lies about 0.64 eV lower.", "The gap of these bands, 1.23 eV, is well under HSE06's, 2.82, but HSE06 can overstate the gaps of such compounds, so either may be the nearer.", "The remaining notes are on the crystal's structure and ground state.", "The magnetic order is undecided, since the lowest states are too close to rank with confidence.", "The gap depends on the order: in r²SCAN+rVV10 and on the same k-points, another state, with opposed spins and no net moment, has a gap that is 0.08 eV wider."], "on_the_method": {"known_error": "We have no test on magnets or on crystals of molecules or on bands as narrow as its electrons' and holes', whose masses depend strongly on the functional, and whose real carriers often hop as small polarons."}}, "run_times": {"this_property": ["r²SCAN+rVV10 single point with band energies, 4 runs (31 atoms, 120 k-points, spin-polarised): from 29 s (bands at 86 k-points) to 71 s (bands at 320 k-points) on 16 vCPUs (AMD EPYC), summing to 3.1 min.", "BoltzTraP2, band interpolation and Boltzmann transport (31 atoms, 2 bands, 107 irreducible k-points): 3 s on 4 vCPUs (AMD EPYC).", "Together these used 50 vCPU-minutes."]}}